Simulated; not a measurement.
{"property": "how strain changes a hop's barrier", "host": "fluorite-type CoSi2", "formula": "CoSi2", "defect": "Ta on a site of Co paired with a vacancy of Co", "symbol": "Ta_Co–v_Co", "method": "Plane-wave PAW DFT, in a supercell of 96 sites with 5×5×5 k-points, Methfessel–Paxton smearing of 0.2 eV and the defect's own symmetry, at 0 K and without vibrations, dispersion or spin–orbit coupling. The starts are the lowest form and the highest saddle of the lowest path for long-range travel that a search with elastic bands had found in r²SCAN, without strain and with an older build. That path keeps the vacancy within 5.2 Å of the guest. PBEsol relaxed the atoms to 0.005 eV/Å without strain, and to 0.01 at each strain of the series. The saddle, to twice those forces, came from a minimum-mode search on 2×2×2 k-points that tested its curvature and order once but not its ends, and was mostly followed by relaxations across that mode and our own Newton steps along it. r²SCAN and RPBE each moved the atoms again, without strain. Each method has its own lattice and elastic constants, and its cutoff's middle is 390 eV in PBEsol, 570 eV in r²SCAN and 390 eV in RPBE. Each relaxed cell was searched for lower electronic states of that symmetry. A strained one starts from the unstrained structure and magnetic order, so another form may come lower under strain. Dipoles come from the stress less the perfect supercell's, averaged over the defect's own symmetry.", "known_error": "This kind missed its check against measurements. The main methods missed five measured migration volumes, all small and four of them in metals, by 93% of their mean size on average, and one in its sign. PBEsol came within 15% on average of ten activation volumes of diffusion in Cu, Ag, Au and Al, but those are mostly the vacancy's formation. Five interstitials' anisotropies at rest in bcc metals came within 4% on average, though four were measured only as one range. No compound or saddle's anisotropy was checked. The k-mesh suits the barrier and the migration volume, in which its error mostly cancels, but is coarse for each state's own relaxation volume and dipole. ", "definitions": "Strain and stress are positive in tension. The conventional cell's a lies along x and its b in the plane of x and y, and tensors are listed as xx, yy, zz, yz, xz and xy. The elastic dipole is minus the formation energy's slope in the strain, with the atoms' chemical potentials fixed. The relaxation volume is that energy's slope in the pressure, where 1 Å³ is 6.24 meV/GPa. It's the crystal's change of volume at a fixed number of sites. An atom's listed neighbours are only its nearest, and may leave out bonds that are over about a tenth longer. So these volumes and the series leave out the new site that a vacancy's atom may take elsewhere, which its formation volume and enthalpy would include. The barrier is the saddle's energy over the lowest form's, which needn't lie beside it, and leaves out the defect's formation. The migration dipole is the saddle's less the mean over the lowest form's orientations, and a positive migration volume means that pressure raises the barrier. Under biaxial strain the crystal is a film on the named plane with a free face, and under uniaxial stress a bar along the named direction with free sides, both by linear elasticity. Slopes are for the printed orientation under each equivalent plane or direction. The series takes at each sign the one that lowers the energy most, as if the defect could turn, and does so for the form and the saddle separately, so it gives the easiest copy of this hop, which needn't be enough for long-range travel. The barrier's slopes hold only while a strain splits the lowest form's orientations by less than kT.", "notes": ["The series changes the barrier by more than the margin at which the search met another form. No such rival was strained, so at the larger strains this needn't be the barrier to travel."], "host_crystal": {"space_group": "Fm-3m", "a_b_c_Å": {"PBEsol": [5.312, 5.312, 5.312], "r²SCAN": [5.315, 5.315, 5.315], "RPBE": [5.391, 5.391, 5.391]}, "volume_per_atom_Å3": {"PBEsol": 12.49, "r²SCAN": 12.51, "RPBE": 13.05}, "bulk_modulus_GPa": {"PBEsol": 194, "r²SCAN": 197, "RPBE": 171}, "elastic_constants_in_PBEsol_GPa": {"C11": 263, "C12": 160, "C44": 96}}, "lowest_form": {"structure_in_PBEsol": {"point_group_within_0.04_Å": "m", "in_words": "One Ta lies between the sites, with 8 Si at 2.47 to 2.65 Å and 5 Co at 2.60 to 2.67 Å. A site of Co, which in the perfect crystal has 8 neighbours at a mean 2.30 Å, is empty, with 8 Si at 2.23 to 2.48 Å from its middle. A site of Co, which in the perfect crystal has 8 neighbours at a mean 2.30 Å, is empty, with 1 Si at 1.88 Å and 7 Si at 2.21 to 2.30 Å from its middle. The host's other largest moves are Si by 0.42 Å.", "nearest_atoms_Å": ["Ta 0.86 1.74 0.86", "Si -0.68 0.23 -0.68", "Si -3.03 -2.16 -3.03", "Si -0.41 -2.11 -0.41", "Si -0.46 -2.19 -3.09", "Si -3.09 -2.19 -0.46", "Si -3.08 0.46 -3.08", "Si 2.21 -2.21 2.21", "Si -0.41 -2.20 2.23", "Si -0.45 0.45 -3.12", "Si 2.23 -2.20 -0.41", "Si -3.12 0.45 -0.45", "Si 2.34 0.34 -0.53", "Si -0.53 0.34 2.34", "Si 2.33 0.37 2.33", "Si -0.55 3.23 -0.55", "Si -0.55 3.21 2.33", "Si 2.33 3.21 -0.55", "Si 2.32 3.21 2.32", "Co -1.74 1.73 0.86"]}, "Bader_charges_and_volumes_in_PBEsol": "Ta +0.78 e and 12.6 Å³; the perfect host's Co -1.17 e and 13.5 Å³; the perfect host's Si +0.58 e and 12.0 Å³", "elastic_dipole_eV": {"PBEsol": [11.8, 8.0, 11.8, -1.1, -0.2, -1.1], "r²SCAN": [13.3, 9.5, 13.3, -1.0, -0.3, -1.0], "RPBE": [10.8, 7.2, 10.8, -0.9, -0.1, -0.9]}, "relaxation_volume_Å3": {"PBEsol": 8.7, "r²SCAN": 9.8, "RPBE": 9.0}}, "saddle": {"structure_in_PBEsol": {"point_group_within_0.04_Å": "1", "in_words": "One Ta lies between the sites, with 8 Si at 2.44 to 2.61 Å and 2 Co at 2.65 to 2.71 Å. One Co lies between the sites, with 4 Si at 2.13 to 2.20 Å. A site of Co, which in the perfect crystal has 8 neighbours at a mean 2.30 Å, is empty, with 8 Si at 2.17 to 2.44 Å from its middle. A site of Co, which in the perfect crystal has 8 neighbours at a mean 2.30 Å, is empty, with 6 Si at 2.31 to 2.54 Å, 1 Si at 2.70 Å and 1 Si at 2.86 Å from its middle. A site of Co, which in the perfect crystal has 8 neighbours at a mean 2.30 Å, is empty, with 1 Si at 1.84 Å and 7 Si at 2.18 to 2.34 Å from its middle. The host's other largest moves are Si by 0.56 Å and Si by 0.53 Å.", "nearest_atoms_Å": ["Co -0.97 -0.10 0.64", "Ta 1.44 1.28 0.47", "Si 0.20 -0.29 -1.21", "Si -2.55 0.05 2.06", "Si 0.61 -0.29 2.16", "Si -2.38 0.02 -1.02", "Si -2.33 -2.58 -3.40", "Si 2.90 -2.62 1.85", "Si 0.33 -2.62 -0.83", "Si 2.94 -2.61 -0.80", "Si -2.35 -2.66 -0.86", "Si -2.36 0.04 -3.49", "Si 0.29 -2.63 -3.48", "Si -2.40 2.68 1.86", "Si -2.38 2.72 -0.83", "Si 0.27 0.05 -3.55", "Si 3.00 -0.06 -0.93", "Si 0.32 -2.71 1.85", "Si 3.05 0.01 1.97", "Si 0.24 2.78 2.01"]}, "change_in_the_cell's_moment_μB": {"PBEsol": 0.0, "r²SCAN": 1.2, "RPBE": 0.0}, "guest's_moment_μB": {"PBEsol": 0.0, "r²SCAN": 0.0, "RPBE": 0.0}, "Bader_charges_and_volumes_in_PBEsol": "Ta +0.78 e and 13.1 Å³; Co -0.64 e and 13.8 Å³", "elastic_dipole_eV": {"PBEsol": [9.1, 16.8, 24.6, -0.3, -0.4, -4.3], "r²SCAN": [11.4, 19.2, 28.3, -0.7, -0.4, -4.2], "RPBE": [8.5, 16.2, 22.8, -0.2, -0.3, -4.1]}, "relaxation_volume_Å3": {"PBEsol": 13.9, "r²SCAN": 15.9, "RPBE": 14.8}}, "hop": {"largest_moves_between_its_ends": "Co by (-0.1, 2.5, 0.0) Å", "barrier_eV": {"PBEsol": 2.6, "r²SCAN": 2.69, "RPBE": 2.4}, "migration_dipole_eV": {"PBEsol": [-1.4, 6.3, 14.1, -0.3, -0.4, -4.3], "r²SCAN": [-0.7, 7.1, 16.3, -0.7, -0.4, -4.2], "RPBE": [-1.1, 6.6, 13.2, -0.2, -0.3, -4.1]}, "migration_volume_Å3": {"PBEsol": 5.2, "r²SCAN": 6.2, "RPBE": 5.9}, "slopes_of_the_barrier": {"meV_per_%_of_biaxial_strain": {"(0 0 1)": {"PBEsol": 123, "r²SCAN": 131, "RPBE": 110}, "(0 1 0)": {"PBEsol": -50, "r²SCAN": -70, "RPBE": -38}, "(1 0 0)": {"PBEsol": -221, "r²SCAN": -242, "RPBE": -212}}, "meV_per_%_of_strain_under_uniaxial_stress": {"[1 0 0]": {"PBEsol": 91, "r²SCAN": 95, "RPBE": 87}, "[0 1 0]": {"PBEsol": -15, "r²SCAN": -13, "RPBE": -20}, "[0 0 1]": {"PBEsol": -122, "r²SCAN": -138, "RPBE": -111}}}, "classical_rates_with_an_assumed_prefactor_of_1e13_per_s": {"at_400_°C": {"log10_of_hops_per_s": {"PBEsol": -6.5, "r²SCAN": -7.1, "RPBE": -4.9}, "factor_at_1_GPa_of_pressure": {"PBEsol": 0.57, "r²SCAN": 0.52, "RPBE": 0.53}, "range_of_the_methods_in_decades": 2.2}}}, "agreement_of_the_methods": "Each of the defect's volumes and slopes has 3 methods. Of the 9 that aren't close to zero, they agree on every sign, and their range is a median 15% of the largest size.", "series_in_PBEsol": {"hydrostatic_pressure": {"volume_change_%": [-1.5, 0.0, 1.5], "pressure_GPa": [3.02, 0.0, -2.81], "lowest_form": {"mean_distance_from_Ta_to_its_8_nearest_Si_Å": [2.503, 2.516, 2.528], "mean_distance_from_an_empty_site_of_Co_to_its_neighbours_Å": [2.264, 2.282, 2.3]}, "saddle": {"mean_distance_from_Ta_to_its_8_nearest_Si_Å": [2.511, 2.523, 2.535], "mean_distance_from_an_empty_site_of_Co_to_its_neighbours_less_any_that_has_left_its_site_Å": [2.335, 2.352, 2.369]}, "barrier_eV": [2.697, 2.604, 2.508]}, "biaxial_strain_on_(0 0 1)_unless_another_is_named": {"strain_%": [-2.0, -1.0, 0.0, 1.0, 2.0], "stress_GPa": [-4.57, -2.27, 0.0, 2.28, 4.63], "volume_change_per_unit_strain": 0.78, "lowest_form": {"plane": ["(0 0 1)", "(0 0 1)", null, "(0 1 0)", "(0 1 0)"], "mean_distance_from_Ta_to_its_8_nearest_Si_Å": [2.508, 2.511, 2.516, 2.526, 2.54], "mean_distance_from_an_empty_site_of_Co_to_its_neighbours_Å": [2.276, 2.278, 2.282, 2.301, 2.325]}, "saddle": {"plane": ["(0 0 1)", "(0 0 1)", null, "(1 0 0)", "(1 0 0)"], "mean_distance_from_Ta_to_its_8_nearest_Si_Å": [2.519, 2.52, 2.523, 2.536, 2.552], "mean_distance_from_an_empty_site_of_Co_to_its_neighbours_less_any_that_has_left_its_site_Å": [2.342, 2.347, 2.352, 2.364, 2.378]}, "barrier_eV": [2.437, 2.514, 2.604, 2.451, 2.333]}, "uniaxial_stress_along_[1 0 0]_unless_another_is_named": {"strain_%": [-1.0, 0.0, 1.0], "stress_GPa": [-1.47, 0.0, 1.36], "volume_change_per_unit_strain": 0.24, "lowest_form": {"direction": ["[0 1 0]", null, "[1 0 0]"], "mean_distance_from_Ta_to_its_8_nearest_Si_Å": [2.516, 2.516, 2.519], "mean_distance_from_an_empty_site_of_Co_to_its_neighbours_Å": [2.285, 2.282, 2.288]}, "saddle": {"direction": ["[1 0 0]", null, "[0 0 1]"], "mean_distance_from_Ta_to_its_8_nearest_Si_Å": [2.525, 2.523, 2.526], "mean_distance_from_an_empty_site_of_Co_to_its_neighbours_less_any_that_has_left_its_site_Å": [2.351, 2.352, 2.357]}, "barrier_eV": [2.551, 2.604, 2.503]}}, "run_times": ["PBEsol relaxation and search for lower states of the perfect supercell, in the DFT code (96 atoms): 67 s on 16 vCPUs (AMD EPYC).", "PBEsol relaxation and search for lower states, in the DFT code (95 atoms): 402 s on 16 vCPUs (AMD EPYC).", "PBEsol relaxations and searches for lower states under strain of the perfect supercell, in the DFT code, 7 runs (96 atoms): 113 to 405 s each on 16 vCPUs (AMD EPYC).", "PBEsol relaxations and searches for lower states under strain, in the DFT code (95 atoms): 807 s on 16 vCPUs (AMD EPYC).", "PBEsol relaxations and searches for lower states under strain, in the DFT code, in which at least one calculation stopped for want of memory, 2 runs (95 atoms): 671 to 1,705 s each on 16 vCPUs (Intel Xeon).", "PBEsol relaxations and searches for lower states under strain, in the DFT code, 2 runs (95 atoms): 688 to 1,438 s each on 32 vCPUs (Intel Xeon).", "PBEsol saddle search, in the DFT code (95 atoms): 207 s on 16 vCPUs (AMD EPYC).", "PBEsol saddle search and search for lower states, in the DFT code, in which at least one calculation stopped for want of memory (95 atoms): 469 s on 16 vCPUs (Intel Xeon).", "PBEsol saddle search and search for lower states, in the DFT code (95 atoms): 334 s on 32 vCPUs (AMD EPYC).", "PBEsol saddle searches and searches for lower states under strain, in the DFT code, in which at least one calculation stopped for want of memory, 3 runs (95 atoms): 334 to 613 s each on 16 vCPUs (AMD EPYC).", "PBEsol saddle searches and searches for lower states under strain, in the DFT code, 3 runs (95 atoms): 664 to 1,770 s each on 32 vCPUs (AMD EPYC, Intel Xeon).", "r²SCAN relaxation and search for lower states of the perfect supercell, in the DFT code (96 atoms): 124 s on 16 vCPUs (AMD EPYC).", "r²SCAN relaxation and search for lower states, in the DFT code, in which at least one calculation stopped for want of memory (95 atoms): 639 s on 16 vCPUs (AMD EPYC).", "r²SCAN relaxation and search for lower states, in the DFT code (95 atoms): 844 s on 32 vCPUs (AMD EPYC).", "r²SCAN saddle search and search for lower states, in the DFT code, in which at least one calculation stopped for want of memory (95 atoms): 482 s on 16 vCPUs (AMD EPYC).", "r²SCAN saddle search and search for lower states, in the DFT code, in which at least one calculation stopped for want of memory (95 atoms): 3,617 s on 32 vCPUs (Intel Xeon).", "r²SCAN saddle search and search for lower states, in the DFT code (95 atoms): 16,373 s on 32 vCPUs (Intel Xeon).", "RPBE relaxation and search for lower states of the perfect supercell, in the DFT code (96 atoms): 47 s on 16 vCPUs (AMD EPYC).", "RPBE relaxation and search for lower states, in the DFT code (95 atoms): 421 s on 16 vCPUs (AMD EPYC).", "RPBE saddle search and search for lower states, in the DFT code, in which at least one calculation stopped for want of memory (95 atoms): 354 s on 16 vCPUs (AMD EPYC).", "RPBE saddle search and search for lower states, in the DFT code (95 atoms): 382 s on 32 vCPUs (AMD EPYC)."]}